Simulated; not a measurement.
{"property": "charge levels of a point defect", "host": "zinc-blende GaAs", "formula": "GaAs", "space_group": "F-43m", "defect": "Si on a site of Ga", "symbol": "Si_Ga", "method": "The defects' values and the gaps are calculated by DFT, and not measured. The main ones are the hybrid HSE06's, with r²SCAN's beside them where those were obtained. The program is the DFT code, a plane-wave PAW code, at 420 eV, with one mean-value k-point in each supercell. In every functional the cell is held at r²SCAN's lattice, and the host's sites and the distances between them are r²SCAN's. At each charge r²SCAN relaxed many starts in the small cell (sites, bonds made or broken, spins and random moves), and the best of those in the main cell. HSE06 then relaxed the best few at the charges that might be stable, with further starts where a carrier might settle on one atom. In the main cell the lowest states' energies add r²SCAN's change from that k-point to a 2×2×2 mesh. Charged cells have Kumagai and Oba's correction (Phys. Rev. B 89, 195205), by our own code, with the static permittivity. Band edges are the perfect crystal's in the same functional, a hybrid's from a coarse mesh plus r²SCAN's change to a fine one, and they aren't shifted to the measured gap. As a check of the size, r²SCAN's lowest structures were relaxed again in the large cell. There is no spin–orbit coupling, dispersion term or vibrational energy. Each run's spin is collinear and fixed. Open shells with no net spin were tried only on dangling bonds in a covalent crystal, or where some moments had turned over by themselves. Holes on separate anions were mostly tried only with parallel spins, so their net spin is undecided.", "known_error": "Against 60 measured levels of pairs, most of them in Si and none a deep one in an oxide, this method's HSE06 missed by 0.09 eV on average and by at most 0.42, so close levels or spins may be in the wrong order, and 14 of the 60 came out metastable or at or beyond a band's edge. Against 18 measured binding energies HSE06 missed by 0.21 eV on average and by at most 0.74, nearly always binding too strongly. Other functionals' values weren't checked against measurements. Levels in wide-gap oxides and nitrides are probably less sure, since they move with the share of exact exchange. The large cell moved about 95% of r²SCAN's levels and bindings by 0.09 eV or less, though it tends to move a layered host's further. Searching 61 defects again, with three times the random moves, found a lower state in HSE06 for 5 of them, by 0.2 to 0.5 eV, and at 7 of 183 stable charges.", "definitions": "Each charge has the lowest sites, shape and spin that were found for it, so a level may join states on unlike sites. Levels are thermodynamic. Stable charges, structures and unlabelled values are HSE06's. A level at or just beyond an edge is of a localised state, and may lie inside the real gap, above all where HSE06's is too narrow. Another functional's values are for the same charges, from its own valence band, and may lie outside its own gap. They're left out where no such state was obtained in it, or its lowest isn't counted. A state isn't counted if a carrier has over 30% of its weight spread on the far half of the atoms, so shallow, hydrogen-like levels are missing, and such a donor or acceptor shows as charged across the gap. Nor is one in which the host breaks down at an extreme charge, by joining its anions with more holes than the parts bring or by further atoms leaving their sites, though most that have a milder charge's shape do count, as do most pairs with v_O at +2. Such states weren't searched in full. A state's energy is its cell's less the perfect cell's, with its electrons exchanged at the valence band's top and no reservoir for its atoms. Its nearest atoms are in Å from its middle. An atom's moment is the spin in its share of the cell, which can be a neighbour's dangling bond's. A small v is a vacancy.", "notes_with_values_in_HSE06_unless_they_name_another_method": [], "band_gap_eV": {"HSE06": 1.35, "r2SCAN": 0.96}, "stable_charges_in_HSE06": [1], "charge_transition_levels": [], "states": [{"method": "HSE06, with r²SCAN's change to the finer mesh in its energy", "charge": 1, "stable_for_fermi_levels_eV": [0.0, 1.35], "net_spin_μB": 0, "structure": "One Si lies on a 4-fold site of Ga, with 4 As at 2.39 Å.", "energy_eV": {"HSE06": 3147.414}, "of_which_Kumagai_Oba_correction_eV": 0.081, "nearest_atoms": ["Si 0.00 0.00 0.00", "As 1.38 -1.38 -1.38", "As 1.38 1.38 1.38", "As -1.38 -1.38 1.38", "As -1.38 1.38 -1.38"]}], "search": {"charges_tried": [-1, 0, 1, 2, 3], "r2SCAN_relaxations_in_the_small_cell": 185, "r2SCAN_relaxations_in_the_main_cell": 9, "HSE06_relaxations": 1}, "host_crystal": {"lattice": "relaxed in r²SCAN", "primitive_cell_Å": ["2.8335 -2.8335 0.0000", "-2.8335 0.0000 -2.8333", "2.8335 2.8335 0.0000"], "atoms_Å": ["Ga 0.0000 0.0000 0.0000", "As 1.4167 -1.4167 -1.4167"], "static_permittivity_in_r2SCAN_xx_yy_zz": [13.6, 13.6, 13.6], "supercells": {"small": {"atoms": 64, "nearest_image_Å": 11.3}, "main": {"atoms": 216, "nearest_image_Å": 17.0, "matrix": [[3, 6, 3], [3, 0, 3], [3, 0, -3]], "k_point": [0.23, -0.23, -0.25]}, "large": {"atoms": 440, "nearest_image_Å": 23.7}}}, "run_times": ["search of many r²SCAN relaxations, four at a time, in the small cell, 5 runs (64 atoms): 499 to 1,909 s each on 16 vCPUs (AMD EPYC).", "r²SCAN relaxation, in the main cell: 72 s on 32 vCPUs (AMD EPYC).", "r²SCAN relaxation, in the main cell, 9 runs: 6 to 19 s each on one H100.", "HSE06 band edges, in the primitive cell (2 atoms): 15 s on 32 vCPUs (AMD EPYC).", "r²SCAN band edges, in the primitive cell, 2 runs (2 atoms): 6 to 25 s each on 32 vCPUs (AMD EPYC).", "HSE06 relaxation, in the main cell, 2 runs: 16 to 21 s each on one H100.", "r²SCAN single point, in the main cell on 2×2×2 k-points: 273 s on 32 vCPUs (AMD EPYC).", "r²SCAN single point, in the main cell on 2×2×2 k-points, 3 runs: 11 s each on one H100.", "r²SCAN single point, in the main cell: 5 s on one H100.", "r²SCAN relaxation, in the large cell, 2 runs: 14 to 18 s each on one H100."]}